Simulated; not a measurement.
{"formula": "NaCu3V4O12", "space_group": "Im-3", "property": "relaxed structure and formation energy", "method": {"name": "r²SCAN", "program": "dft", "known_error": "On oxides and halides in our tests, it missed measured formation enthalpies by 0.07 eV per atom and volumes by 1% on average. Its competing phases and elements may have used any of our builds. Put on one zero, their energies agreed within 0.13 meV per atom in nine of ten, but about one magnetic run in fifty ended in another state."}, "notes": ["A learned potential took the relaxation's first steps, and DFT finished it. No distortion of lower symmetry was looked for, except any that an order of spins or orbitals brings, so the crystal may be unstable against one.", "The hull is built from a list of measured and predicted phases of these elements, in the same method. Most of those were relaxed by a learned potential and then loosely by DFT, which in a few left the potential's cell as it was.", "In our tests the cohesive energies of 22 transition metals missed by 0.4 eV per atom on average, and a compound carries its elements' errors in proportion.", "The states at the Fermi level are averaged over about 0.1 eV.", "The formation energy is relative to bcc Na, fcc Cu, bcc V and O₂ molecules.", "Our list of phases has no other structure of this formula, so none was compared.", "The relaxed crystal is itself among the listed phases, one from the Materials Project.", "r²SCAN binds monovalent Cu in oxides too weakly against divalent Cu and the metal, by about 0.1 eV for each Cu atom in our test against measurement. So it makes Cu₂O unstable against CuO and Cu, though the real one is stable.", "Without a U, r²SCAN can turn an insulating oxide or halide with moments into a metal.", "r²SCAN can give a metal moments that are too large, or that the real one lacks, and can choose the wrong order."], "structure": {"cell": {"a": 7.222}, "sites": [["Na", "2a", 0, 0, 0], ["Cu", "6b", 0, 0.5, 0.5], ["V", "8c", 0.25, 0.25, 0.25], ["O", "24g", 0, 0.186, 0.3028]], "relaxed_in": "r²SCAN", "before_relaxation": {"source": "a calculated one from the Materials Cloud three-dimensional crystals database, as copied in the data set Massive Atomic Diversity", "space_group": "Im-3", "cell": {"a": 7.188}, "sites": [["Na", "2a", 0, 0, 0], ["Cu", "6b", 0, 0.5, 0.5], ["V", "8c", 0.25, 0.25, 0.25], ["O", "24g", 0, 0.1854, 0.3031]]}}, "values": {"formation_energy_eV_per_atom": -2.033, "energy_above_hull_meV_per_atom": 33, "cohesive_energy_eV_per_atom": 5.31, "band_gap_eV": 0.0, "states_at_fermi_level_per_eV_per_atom": 0.24, "unenhanced_sommerfeld_coefficient_mJ_per_K2_per_mol_of_atoms": 0.56, "density_g_per_cm3": 5.37, "volume_Å3_per_atom": 9.42, "magnetic_order": "ferrimagnetic", "kind_of_order_is_decided_in_this_method": true, "net_moment_μB_per_formula_unit": 0.0, "dimensions_of_bonding": 3, "is_polar": false, "nearest_neighbours_Å": {"V–O": 1.9, "Cu–O": 1.96, "Na–O": 2.57}, "neighbours": {"Na": "12 O at 2.57 Å [NaO₁₂ icosahedron]", "Cu": "8 O (4 at 1.96 and 4 at 2.68 Å) [CuO₄ square, angles 87 to 93°; 4 more O at 3.15 Å]", "V": "6 O at 1.90 Å [VO₆ octahedron]", "O": "2 V at 1.90 Å, 2 Cu at 1.96 and 2.68 Å and 1 Na at 2.57 Å"}, "shortest_distances_of_other_pairs_Å": {"Na–V": 3.13, "Cu–V": 3.13, "Na–Cu": 3.61, "Cu–Cu": 3.61, "V–V": 3.61}, "lowest_mixture_of_other_formulas": [{"formula": "Cu2V2O7", "space_group": "C2/c", "share_of_atoms": 0.55, "formation_energy_eV_per_atom": -1.888, "structure_is_from": "the Materials Project"}, {"formula": "NaV2O5", "space_group": "Pmmn", "share_of_atoms": 0.4, "formation_energy_eV_per_atom": -2.57, "structure_is_from": "the Materials Project"}, {"formula": "Cu", "share_of_atoms": 0.05}], "energy_above_that_mixture_meV_per_atom": 33}, "notes_on_the_results": {"notes": ["Through its 12 O, Na shares faces with 8 V, edges with 6 Cu, and corners with 12 Cu. Through its 8 O, Cu shares edges with 2 Na, 4 Cu and 8 V, and corners with 4 Na. Through its 6 O, V shares faces with 2 Na, edges with 6 Cu, and corners with 6 V (V–O–V 143°)."]}, "run_times": {"relaxation_and_ground_state": ["r²SCAN single point (20 atoms, 4×4×4 k-mesh, spin-polarised): 3.0 min on 4 vCPUs (AMD EPYC).", "r²SCAN single point, 7 runs (20 atoms, 6×6×6 k-mesh, spin-polarised, light settings): 26 s to 4.5 min each on 16 vCPUs (AMD EPYC), summing to 16 min.", "r²SCAN single point (40 atoms, 108 k-points, spin-polarised, light settings): 9.7 min on 32 vCPUs (AMD EPYC).", "r²SCAN relaxation (20 atoms, 6×6×6 k-mesh, spin-polarised, 6 steps): 15 s on 16 vCPUs (AMD EPYC).", "r²SCAN single point, 3 runs (20 atoms, 6×6×6 k-mesh, light settings): from 13 s to 20 s (spin-polarised) on 4 vCPUs (AMD EPYC), summing to 50 s.", "r²SCAN single point, 4 runs (spin-polarised): from 12 s (20 atoms, 8×8×8 k-mesh) to 49 s (40 atoms, 108 k-points, light settings) on 16 vCPUs (AMD EPYC), summing to 2.0 min.", "r²SCAN single point with band energies, 2 runs (20 atoms, 8×8×8 k-mesh, spin-polarised): 14 s (bands at 14 k-points) and 30 s (bands at 90 k-points) on 16 vCPUs (AMD EPYC).", "Together these used 10 vCPU-hours."]}}